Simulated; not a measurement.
{"property": "formation energy and charge levels of a defect in a 2D semiconductor or insulator", "host": "monolayer h-BN (honeycomb)", "formula": "BN", "defect": "the atoms of CF on a site of N", "symbol": "CF_N", "series": ["Groups on a site of N, in monolayer h-BN, with what is put in changing", "Monolayers with CF on the site of an anion, with the host changing"], "method": "Plane-wave PAW DFT in our DFT code, on a free-standing monolayer that repeats only in its plane, with no symmetry and no vibrations. r²SCAN+rVV10 made 69 rough relaxations in a cell of 50 sites at one k-point, from different sites, remade bonds, random moves and net spins, and from the lowest neutral shapes among 120 relaxations in a learned potential. The search had no starts from the learned potential PET-MAD. In 3,051 other cases its starts gave a neutral form over 0.1 eV (4% of a typical gap) below the other first starts' in 1.0%, and such a form of another defect in 2.4%. That test covered only neutral states. r²SCAN+rVV10 relaxed the lowest few at each charge in the main cell of 162 sites at Γ, and HSE06, which has no dispersion here, relaxed the lowest few of those, and each charge's shape at the next. r²SCAN+rVV10 also tried HSE06's lowest. rev-vdW-DF2 relaxed only r²SCAN+rVV10's lowest, or failing that HSE06's. Each of these three functionals has its own lattice, which is held. Forces were brought under 0.025 eV/Å. The charges from −2 to +2 were tried. The screened hybrid is a single point on HSE06's structure. It is r²SCAN with a share of exact exchange that follows the sheet's calculated screening, from 18% at short range to 100% at long range. Spin–orbit coupling is only in the values that name it, which are single points with any moment along the normal. Each listed charge's lowest state in the main cell was tested by our DFT code's search for lower electronic states. A charged cell is corrected to a lone defect by our own form of the dielectric-slab correction (after Komsa and others, Phys. Rev. X 4, 031044), with r²SCAN+rVV10's static polarisabilities and the far atoms' potentials.", "lab_check_and_known_error": "This kind missed its lab check for levels, sites and ionisation energies, and passed it for the type of doping. The levels were measured by tunnelling in Mo and W dichalcogenides on substrates, while these sheets are free, and are themselves uncertain by 0.1 to 0.35 eV. With spin–orbit shifts added, HSE06's one-electron levels missed 21 measured depths by 0.30 eV on average (14% of the gap, against a mark of 10%), mostly by being shallower, and ordered 87% of clearly different pairs rightly. Its charge transition levels missed 12 by 0.29 eV (15%), the screened hybrid's by 0.27 (14%), and both ordered only 55% rightly. HSE06 had the measured type of doping in 24 of 26 cases, and the site, shape or spin in 10 of 14, some of them measured on thicker crystals, and two hosts' ionisation energies missed by 3% on average. Before doubtful measurements were set aside those were 25 of 29, 10 of 15 and, for three hosts, 6%. No formation energy was checked against a measurement. In r²SCAN+rVV10, and mostly in Mo and W dichalcogenides, a cell about twice as large moved formation energies and levels by 0.02 eV on average (under 1% of the mean energy or gap), though a shallow carrier's can move by 0.2. In that functional VASP repeated 49 formation energies to 0.02 eV on average (0.7% of their mean size), and 99 levels to under 0.01 eV (0.3% of the gap). In 59 cases from across this kind, a search with three times the starts found an HSE06 state that was over 0.1 eV lower (4% of a typical gap) at 10 of 195 charges, by up to 0.85 eV, though at none in a Mo or W dichalcogenide.", "definitions": "A defect counts as named while its guests stay near their sites and no other atom leaves its own by most of a bond. Other defects of the same atoms, such as swaps, weren't searched in full. Charge transition levels are thermodynamic, between the lowest shapes and spins found at each charge, and include the weakly screened energy of charging a sheet in vacuum. Of the band gaps, only the screened hybrid's and G₀W₀'s have that energy too, so a level just beyond another method's edge (a negative depth) can be inside a free sheet's gap. The screened hybrid's depths can be a few tenths of an eV too large, as its gap is mostly wider than G₀W₀'s and lacks spin–orbit coupling. A substrate or a dielectric would narrow the gap, and make donors and acceptors shallower. A carrier spreads over the cell if its mean weight on the outer half of the atoms is over 60% of that on all. A charge that is only such a carrier isn't counted, and a method that doesn't hold a charge has no value for its levels. A defect that is positive at mid-gap acts as a donor, and one that is negative as an acceptor, while a neutral one may still be a deep trap. There two charges are given where a level lies within 0.1 eV, and a neutral defect's spread carrier counts as given up. The screening length is 2π times the in-plane polarisability. One-electron levels are Kohn–Sham eigenvalues above that method's valence band, aligned by the far atoms with no charge correction. They're among the ten bands on either side of the last filled one, less those that spread over the cell. Without spin or spin–orbit coupling each holds two electrons. HSE06's solid reservoirs have r²SCAN+rVV10's cells, which are scaled to its own minimum unless they hold layers, chains or molecules. In a limit that is rich in one of the host's elements, the monolayer sets the other's, and no further compound is considered. A method in which the monolayer is unstable against its elements has no such limits. Heights count from the bent sheet, and nearest atoms are in Å from the defect's middle, with z along the normal. Moments are Hirshfeld's. A small v is a vacancy.", "notes": ["The bottom of this sheet's conduction band is a weakly bound state near the vacuum level, so depths from it are less sure.", "CF_N(-1) bends or strains the whole cell, so its energy depends on the cell's size.", "CF_N(-2) bends or strains the whole cell, so its energy depends on the cell's size.", "At the charge +2, r²SCAN+rVV10 didn't hold a further hole at the defect.", "At the charge +1, r²SCAN+rVV10 didn't hold a further hole at the defect."], "host_values": {"lattice_constants_Å": {"HSE06": [2.495], "r²SCAN+rVV10": [2.499], "rev-vdW-DF2": [2.509]}, "bonds_in_HSE06_Å": {"B–N": [1.44]}, "band_gap_eV": {"HSE06": 5.67, "screened hybrid": 7.72, "r²SCAN+rVV10": 5.21, "rev-vdW-DF2": 4.36, "r²SCAN+rVV10 with spin–orbit coupling": 5.21, "G₀W₀ from r²SCAN, on HSE06's structure": 7.34}, "valence_band_from_the_vacuum_eV": {"HSE06": -6.57, "screened hybrid": -7.85, "r²SCAN+rVV10": -6.04, "rev-vdW-DF2": -5.97, "r²SCAN+rVV10 with spin–orbit coupling": -6.04}, "static_screening_length_in_r²SCAN+rVV10_Å": 8.6, "formation_energy_eV_per_formula_unit": {"HSE06": -2.67, "r²SCAN+rVV10": -2.69, "rev-vdW-DF2": -2.55}}, "formation_energy_when_neutral_eV": {"from graphite, F₂ gas and N₂ gas": {"HSE06": 1.62, "r²SCAN+rVV10": 1.7, "rev-vdW-DF2": 1.59}, "on the two limits": "They are lower bounds, since a guest's own compounds with the host's elements may form first, which can raise them by several eV.", "B-rich, with C from graphite and F from F₂ gas": {"HSE06": -1.05, "r²SCAN+rVV10": -0.98, "rev-vdW-DF2": -0.96}, "N-rich, with C from graphite and F from F₂ gas": {"HSE06": 1.62, "r²SCAN+rVV10": 1.7, "rev-vdW-DF2": 1.59}}, "charge_with_the_Fermi_level_at_mid_gap": {"HSE06": "0", "screened hybrid": "0", "r²SCAN+rVV10": "0", "rev-vdW-DF2": "0"}, "charges_stable_within_the_gap": {"HSE06": [0, -1], "screened hybrid": [0, -1, -2]}, "charge_transition_levels": [{"transition": "(0/-1)", "caution": "Some of these results are doubtful; see the notes after them.", "from_the_vacuum_eV": {"HSE06": -2.88, "screened hybrid": -3.06, "r²SCAN+rVV10": -3.05, "rev-vdW-DF2": -3.09, "r²SCAN+rVV10 with spin–orbit coupling": -3.05}, "above_the_valence_band_eV": {"HSE06": 3.68, "screened hybrid": 4.79, "r²SCAN+rVV10": 2.99, "rev-vdW-DF2": 2.88, "r²SCAN+rVV10 with spin–orbit coupling": 2.99}, "below_the_conduction_band_eV": {"HSE06": 1.98, "screened hybrid": 2.93, "r²SCAN+rVV10": 2.21, "rev-vdW-DF2": 1.48, "r²SCAN+rVV10 with spin–orbit coupling": 2.21}, "notes_on_the_results": {"caution": ["In HSE06 at the charge -1 the group has parted, so this level includes breaking its bond."]}}, {"transition": "(-1/-2)", "from_the_vacuum_eV": {"HSE06": -0.64, "screened hybrid": -0.58, "r²SCAN+rVV10": -0.68, "rev-vdW-DF2": -1.08, "r²SCAN+rVV10 with spin–orbit coupling": -0.68}, "above_the_valence_band_eV": {"HSE06": 5.93, "screened hybrid": 7.26, "r²SCAN+rVV10": 5.36, "rev-vdW-DF2": 4.89, "r²SCAN+rVV10 with spin–orbit coupling": 5.36}, "below_the_conduction_band_eV": {"HSE06": -0.26, "screened hybrid": 0.46, "r²SCAN+rVV10": -0.16, "rev-vdW-DF2": -0.53, "r²SCAN+rVV10 with spin–orbit coupling": -0.16}}], "agreement_of_the_methods": "HSE06, r²SCAN+rVV10 and rev-vdW-DF2 agree on the sign of the formation energy from the elements, and span 0.11 eV, or 6% of the largest. HSE06, screened hybrid, r²SCAN+rVV10 and rev-vdW-DF2 agree on its charge at mid-gap. From the vacuum, the 4 functionals' (0/-1) levels span 0.21 eV, or 4% of HSE06's gap. From the vacuum, the 4 functionals' (-1/-2) levels span 0.50 eV, or 9% of HSE06's gap.", "states": [{"charge": 0, "method": "HSE06", "net_spin_μB": 0, "structure": "One C lies 0.50 Å along the normal from a site of N, with 1 F at 1.46 Å and 3 B at 1.56 Å. One F lies 1.96 Å along the normal from a site of N, with 1 C at 1.46 Å. The sheet bends by 0.4 Å across the cell.", "Bader_charges_e": ["C -1.47", "F -0.63"], "one_electron_levels_in_the_gap_eV": {"HSE06": ["4.69: empty, 60% on B, 16% on N, 12% on C, 12% on F"], "r²SCAN+rVV10 with spin–orbit coupling": ["3.78 (×2): empty"]}, "nearest_atoms": ["C 0.00 0.00 0.89", "F 0.00 0.00 2.35", "B 0.00 -1.51 0.51", "B -1.30 0.75 0.49", "B 1.31 0.75 0.51", "N -1.26 2.17 0.33", "N -2.51 0.01 0.33", "N 2.53 0.01 0.35", "N 1.27 2.17 0.34", "N -1.25 -2.19 0.34", "N 1.26 -2.19 0.35", "B 0.01 2.88 0.31", "B -2.49 -1.45 0.31", "B 2.50 -1.45 0.33"]}, {"charge": -1, "method": "HSE06", "net_spin_μB": 1, "structure": "One C lies 0.21 Å along the normal from a site of N, with 3 B at 1.51 (×2) and 1.57 Å. One F lies 1.97 Å from the sheet's middle plane, in line with a site of B along the normal, with 1 B at 1.44 Å. The sheet bends by 0.7 Å across the cell.", "largest_moments_μB": ["C 0.53", "B 0.10", "B 0.10"], "Bader_charges_e": ["C -2.07", "F -0.87"], "one_electron_levels_in_the_gap_eV": {"HSE06": ["0.29: up, filled, 40% on N, 24% on B, 22% on C, 14% on F", "0.70: up, filled, 69% on N, 17% on B, 9% on C, 5% on F", "0.76: up, filled, 77% on N, 19% on B", "1.49: up, filled, 49% on C, 25% on N, 23% on B", "0.06: down, filled, 83% on N, 14% on B", "0.41: down, filled, 46% on N, 23% on B, 18% on C, 13% on F", "0.79 (×2): down, filled, 68% on N, 20% on B, 8% on C", "4.06: down, empty, 44% on C, 38% on B, 15% on N"], "r²SCAN+rVV10 with spin–orbit coupling": ["0.09 (×2): filled", "0.48: filled", "0.56: filled", "0.76: filled", "0.80: filled", "0.83: filled", "0.87: filled", "1.37: filled", "3.19: empty"]}, "charge_correction_eV": 0.95, "nearest_atoms": ["C 0.72 -0.41 0.77", "F -0.72 0.41 2.62", "B -0.60 0.34 1.19", "B 0.71 -1.90 0.52", "B 2.00 0.34 0.52", "N -0.54 1.79 0.64", "N -1.82 -0.43 0.64", "N 1.97 -2.60 0.36", "N 3.24 -0.41 0.36", "N 1.99 1.77 0.43", "N -0.54 -2.61 0.43", "B 3.21 -1.85 0.32", "B 0.69 2.46 0.46", "B -1.79 -1.83 0.46"]}, {"charge": -2, "method": "HSE06", "net_spin_μB": 0, "structure": "One C lies 0.36 Å along the normal from a site of N, with 3 B at 1.46 (×2) and 1.56 Å. One F lies 2.00 Å from the sheet's middle plane, leaning from its nearest atom, with 1 B at 1.46 Å. The sheet bends by 0.9 Å across the cell.", "Bader_charges_e": ["C -2.56", "F -0.89"], "one_electron_levels_in_the_gap_eV": {"HSE06": ["0.03: filled, 52% on N, 26% on F, 17% on B", "0.14: filled, 81% on N, 19% on B", "0.28: filled, 81% on N, 19% on B", "0.42: filled, 82% on N, 17% on B", "0.62: filled, 73% on N, 21% on B", "1.16: filled, 43% on N, 31% on B, 22% on C", "1.34: filled, 75% on N, 16% on B, 8% on F", "1.60: filled, 65% on N, 25% on B, 8% on C", "1.84: filled, 34% on C, 33% on B, 21% on N, 12% on F", "3.83: filled, 46% on C, 37% on B, 15% on N"], "r²SCAN+rVV10 with spin–orbit coupling": ["0.17 (×2): filled", "0.29 (×2): filled", "0.35 (×2): filled", "0.43 (×2): filled", "0.67 (×2): filled", "1.27 (×2): filled", "1.37 (×2): filled", "1.64 (×2): filled", "1.97 (×2): filled", "3.62 (×2): filled"]}, "charge_correction_eV": 3.74, "nearest_atoms": ["C 0.82 -0.47 1.08", "F -0.82 0.47 2.77", "B 0.82 -1.89 0.75", "B 2.05 0.25 0.77", "B -0.50 0.30 1.35", "N -1.74 -0.47 0.76", "N -0.45 1.76 0.78", "N 2.07 -2.64 0.47", "N 3.33 -0.46 0.48", "N -0.45 -2.65 0.60", "N 2.08 1.73 0.63", "B 3.30 -1.89 0.40", "B 0.79 2.41 0.61", "B -1.68 -1.88 0.58"]}], "lowest_neutral_shapes_of_the_search": [{"method": "r²SCAN+rVV10, roughly, in the small cell", "above_the_lowest_eV": 0.0, "net_spin_μB": 0, "structure": "One C lies 0.46 Å along the normal from a site of N, with 1 F at 1.49 Å and 3 B at 1.55 Å. One F lies 1.95 Å along the normal from a site of N, with 1 C at 1.49 Å. The sheet bends by 0.2 Å across the cell."}, {"method": "r²SCAN+rVV10, roughly, in the small cell", "above_the_lowest_eV": 1.38, "net_spin_μB": 0, "structure": "One C lies 0.05 Å along the normal from a site of N, with 3 B at 1.54 (×2) and 1.58 Å. One F lies 1.94 Å along the normal and 1.37 Å sideways from a site of N, with 1 B at 1.42 Å. The sheet bends by 0.3 Å across the cell."}, {"method": "r²SCAN+rVV10, roughly, in the small cell", "above_the_lowest_eV": 2.08, "net_spin_μB": 0, "structure": "One C lies 0.86 Å along the normal and 0.27 Å sideways from a site of N, with 2 B at 1.49 Å. From it, that site's other neighbours are 1 B at 2.53 Å. One F lies 1.64 Å along the normal and 0.74 Å sideways from a site of N, with 1 B at 1.34 Å. The sheet bends by 0.4 Å across the cell."}], "run_times": ["r²SCAN+rVV10 single point in our DFT code (50 atoms): 9 s on 4 vCPUs (AMD EPYC).", "r²SCAN+rVV10 rough relaxations of the search, up to eight in turn, in our DFT code, 15 runs (51 atoms): 28 to 1,355 s each on 4 vCPUs (AMD EPYC 9755).", "relaxations with a learned potential, and not DFT (51 atoms): 5 s on one shared H100.", "r²SCAN+rVV10 single point in our DFT code, 5 runs (162 to 163 atoms): 28 to 132 s each on 16 vCPUs (AMD EPYC, AMD EPYC 9755, Intel Xeon 6975P-C).", "r²SCAN+rVV10 relaxation in our DFT code, 5 runs (163 atoms): 130 to 332 s each on 16 vCPUs (AMD EPYC 9755, Intel Xeon 6975P-C).", "HSE06 single point in our DFT code (162 atoms): 16 s on one H200.", "HSE06 relaxation in our DFT code, 5 runs (163 atoms): 13 to 65 s each on one H100.", "HSE06 search for a lower electronic state in our DFT code, 3 runs (163 atoms): 32 to 38 s each on one H100.", "r²SCAN+rVV10 search for a lower electronic state in our DFT code, 3 runs (163 atoms): 164 to 270 s each on 16 vCPUs (AMD EPYC 9755).", "screened hybrid single point in our DFT code (162 atoms): 33 s on one H200.", "screened hybrid single point with a search for a lower electronic state in our DFT code, 3 runs (163 atoms): 48 to 90 s each on one H100.", "rev-vdW-DF2 single point in our DFT code (162 atoms): 27 s on 16 vCPUs (AMD EPYC).", "rev-vdW-DF2 relaxation with a search for a lower electronic state in our DFT code, 3 runs (163 atoms): 135 to 433 s each on 16 vCPUs (AMD EPYC 9755, Intel Xeon 6975P-C).", "r²SCAN+rVV10 spin–orbit single point in our DFT code (162 atoms): 14 s on one H200.", "r²SCAN+rVV10 spin–orbit single point with a search for a lower electronic state in our DFT code, 3 runs (163 atoms): 12 to 23 s each on one H100."]}